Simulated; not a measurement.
{"conductor": "Mo (bcc)", "grain_boundary": "asymmetric 52.2° boundary (3 -4 0)/(2 -11 10) (Σ75)", "guest": "N", "series": ["One N atom in each repeat of the asymmetric 52.2° boundary (3 -4 0)/(2 -11 10) (Σ75) of Mo (bcc)"], "method_of_the_energies": "Plane-wave PAW DFT in our DFT code, at 0 K, without vibrations or spin–orbit coupling. The periodic cell has 296 atoms, and two boundaries about 16 Å apart, which an inversion makes alike. r²SCAN relaxed its atoms (to 0.015 eV/Å, on a coarser mesh, and without the program's test for saddles) and its third vector. The energies are single points on a mesh of 14 k-points in the whole zone, in a single layer along the normal, with a Gaussian smearing of 0.15 eV extrapolated to none, and with the search for lower electronic states on. Those in PBEsol and RPBE are on r²SCAN's structures, scaled evenly to each method's own bulk volume. The plane waves fade out smoothly around 540 eV in r²SCAN, 510 eV in PBEsol and 510 eV in RPBE. The segregation energy is the cost of moving the guest to the boundary from the perfect crystal, so a negative one favours the boundary. In the perfect crystal the guest has the lowest of 2 forms that r²SCAN relaxed, in holes that a learned potential proposed or in an atom's place. That cell is fixed, and has 144 sites and 64 k-points. Any of the host's atoms that are gained or lost count at the bulk's energy. The clean boundary has the same cutoffs and k-points.", "method_of_the_resistance": "Landauer transmission at zero bias between two semi-infinite perfect crystals, from plane-wave PAW DFT in our DFT code, in r²SCAN, PBEsol and LAK (the meta-GGA of Lebeda, Aschebrock and Kümmel), all on one structure. The junction's potential comes from a slab of 437 atoms, with about 15 Å or more of each crystal, k-points that span 38 Å or more, a Gaussian smearing of 0.1 eV and no search for lower electronic states. Each crystal's potential comes from a bulk run of its own. The plane waves fade out smoothly around 540 eV in r²SCAN, 510 eV in PBEsol and 570 eV in LAK. The conductance per area, G, is averaged over the electrons' energies at 300 K, with the atoms at rest, and is summed over 32 inequivalent k-points in r²SCAN, on a fixed mesh of 10×6. With G₁ and G₂ the perfect crystals' ballistic conductances, the specific resistance is 1/G − (1/G₁ + 1/G₂)/2, a formula that takes the arriving electrons' directions to be randomised. 1 fΩ m² is 10⁻¹⁵ Ω m². The junction is one boundary of the periodic cell, cut midway to the next on each side, and not relaxed again. The program's second, refined self-consistent run was left out.", "structure_found_by": "The clean boundary is the lowest that r²SCAN relaxed after a search on learned potentials. The learned potential PET-MAD relaxed one N atom in each of 250 of the boundary's holes, which gave 147 unlike sites that lie within 4 Å of its plane and beside a disturbed atom. This series takes that potential's three lowest, and others spread evenly over its ranks. This one was number 104 from the lowest, and r²SCAN relaxed it, with no annealing. The guests repeat with the cell.", "tests": "For three lone O and C atoms at such boundaries in Ru and Cu, finer meshes at the boundary changed the segregation energy by at most 0.025 eV (2.5%). A finer sum over k-points, with 15 Å of each crystal in place of 11, changed the added resistance by at most 3% of itself. Thicker grains weren't tested with a guest. Without one, grains about 1.7 times as thick changed the resistance by 7% in MoSi2, by 4% in Cu and by under 2% in seven other conductors. On 15 ordered grain boundaries in 11 conductors, 25 Å of each crystal in the slab changed the resistance by at most 0.5%. As a second code, SIESTA with TBtrans repeated 21 of our smaller general boundaries and faults in PBEsol, on the same structures and by the same formula. Of those, 9 had guests, and all were drawn at random. Our DFT code's whole resistance differed from SIESTA's by a median 0.9%, and by at most 19%.", "lab_check": "We found no usable measurement of what a known amount of an impurity adds to a boundary's resistance. On elemental metals' clean boundaries this method missed its lab check, as in earlier studies, since real polycrystals resisted up to several times as much. These energies haven't been compared with measurements.", "geometry": {"chosen": "At random, from the boundaries with unlike planes on the two sides that fit a small periodic cell, are turned by over 15° and lie over 10° from a symmetric one, leaving out those near Σ3 to Σ11. It stands for a general boundary, but isn't a draw from a real film's.", "lower grain": {"plane": "(3 -4 0)", "along_x": "[0 0 -1]"}, "upper grain": {"plane": "(2 -11 10)", "along_x": "[-1 -2 -2]"}, "disorientation_deg": 52.2, "that_smallest_equivalent_rotation's_axis_from_the_boundary's_normal_deg": 90, "sigma": 75, "largest_strain_of_either_grain_in_the_plane_percent": 0.0, "r²SCAN_lattice_constants_A": [3.151, 3.151, 3.151]}, "guests_per_nm2": 0.67, "segregation_energy_eV": {"r²SCAN": -0.66, "PBEsol": -0.65, "RPBE": -0.61}, "resistance": {"r²SCAN": {"specific_resistance_fOhm_m2": 1.01, "conductance_per_fOhm_m2": 0.5372, "perfect_crystal's_ballistic_conductance_per_fOhm_m2": {"lower grain": 1.19, "upper grain": 1.17}, "percent_of_channels_reflected": {"lower grain": 54.7, "upper grain": 54.0}, "percent_that_must_reflect_for_want_of_a_channel_at_the_same_wavevector_of_this_cell": {"lower grain": 6.0, "upper grain": 4.0}, "change_in_the_resistance_on_every_other_k_point_percent": 0.0}, "PBEsol": {"specific_resistance_fOhm_m2": 0.96, "conductance_per_fOhm_m2": 0.5609, "perfect_crystal's_ballistic_conductance_per_fOhm_m2": {"lower grain": 1.22, "upper grain": 1.21}, "percent_of_channels_reflected": {"lower grain": 54.2, "upper grain": 53.5}, "percent_that_must_reflect_for_want_of_a_channel_at_the_same_wavevector_of_this_cell": {"lower grain": 5.0, "upper grain": 4.0}, "change_in_the_resistance_on_every_other_k_point_percent": 0.5}, "LAK": {"specific_resistance_fOhm_m2": 1.08, "conductance_per_fOhm_m2": 0.5109, "perfect_crystal's_ballistic_conductance_per_fOhm_m2": {"lower grain": 1.15, "upper grain": 1.13}, "percent_of_channels_reflected": {"lower grain": 55.4, "upper grain": 54.7}, "percent_that_must_reflect_for_want_of_a_channel_at_the_same_wavevector_of_this_cell": {"lower grain": 6.0, "upper grain": 4.0}, "change_in_the_resistance_on_every_other_k_point_percent": -0.5}}, "its_range_across_methods_as_percent_of_their_mean": 11.5, "resistivity_that_one_such_boundary_across_a_line_every_10_nm_would_add_uOhm_cm": {"r²SCAN": 10.1, "PBEsol": 9.6, "LAK": 10.8}, "the_clean_boundary": {"r²SCAN_energy_J_m2": 2.03, "specific_resistance_fOhm_m2": {"r²SCAN": 0.945, "PBEsol": 0.906, "LAK": 0.999}}, "added_resistance": {"fOhm_m2": {"r²SCAN": 0.068, "PBEsol": 0.054, "LAK": 0.079}, "as_percent_of_the_clean": {"r²SCAN": 7.2, "PBEsol": 6.0, "LAK": 7.9}, "agreement": "Every method has the resistance rise.", "fOhm_m2_on_every_other_k_point": {"r²SCAN": 0.071, "PBEsol": 0.059, "LAK": 0.076}}, "the_boundary": {"about": "In r²SCAN, against the perfect crystal with as many atoms. An atom is disturbed if its dozen or so nearest neighbours lie, as a root mean square, over 0.27 Å from their places on either side. Those counts, the distances and the holes are of the host's atoms alone. A guest's neighbours reach to 1.25 times its shortest bond to another element, allowing for the atoms' sizes.", "guests": [{"height_over_the_boundary's_plane_A": -1.3, "neighbours_A": [["Mo", 1.96], ["Mo", 1.99], ["Mo", 2.11], ["Mo", 2.15], ["Mo", 2.19], ["Mo", 2.21]], "Voronoi_volume_A3": 9.4, "Bader_charge_e": -1.54}], "the_guest_in_the_bulk": {"sort": "an added atom", "neighbours_A": [["Mo", 1.94], ["Mo", 1.94], ["Mo", 2.18], ["Mo", 2.18], ["Mo", 2.18], ["Mo", 2.18]], "Voronoi_volume_A3": 9.2, "Bader_charge_e": -1.55}, "farthest_that_a_host_atom_moved_A": 0.49, "with_the_guests": {"repeat's_area_A2": 148.9, "excess_volume_A3_per_A2": 0.27, "disturbed_atoms_per_nm2": 31.6, "thickness_of_their_layer_A": 5.4, "change_in_pairs_within_3.8_A_per_nm2": {"Mo–Mo": -7.4}, "shortest_distances_A": {"Mo–Mo": {"here": 2.39, "in_the_bulk": 2.73}}, "roomiest_hole's_distance_to_its_atoms_A": {"here": 2.26, "in_the_bulk": 1.76}}, "clean": {"repeat's_area_A2": 148.9, "excess_volume_A3_per_A2": 0.23, "disturbed_atoms_per_nm2": 31.6, "thickness_of_their_layer_A": 5.2, "change_in_pairs_within_3.8_A_per_nm2": {"Mo–Mo": -7.4}, "shortest_distances_A": {"Mo–Mo": {"here": 2.39, "in_the_bulk": 2.73}}, "roomiest_hole's_distance_to_its_atoms_A": {"here": 2.23, "in_the_bulk": 1.76}}}, "structure": {"repeat_in_the_plane_A": [[9.4523, 0.0, 0.0], [-3.1508, 15.7539, 0.0]], "lower_crystal": {"fills_the_heights_below_A": -0.158, "vectors_A": [[-3.1508, 0.0, 0.0], [0.0, -15.7539, 0.0], [1.5754, -2.2055, 0.3151]], "atoms_A": [["Mo", 4.726, 7.877, 0.0]]}, "atoms_between_A": [["Mo", 4.725, 7.881, -0.008], ["Mo", -1.575, 7.877, 0.0], ["Mo", 1.577, 7.872, 0.008], ["Mo", 6.332, 5.679, 0.312], ["Mo", 3.184, 5.675, 0.313], ["Mo", 0.036, 5.673, 0.32], ["Mo", 4.769, 3.48, 0.609], ["Mo", 1.617, 3.471, 0.612], ["Mo", 7.919, 3.47, 0.625], ["Mo", 3.17, 1.248, 0.912], ["Mo", 6.325, 1.263, 0.923], ["Mo", 0.013, 1.254, 0.936], ["Mo", -1.604, 14.8, 1.257], ["Mo", 4.699, 14.81, 1.275], ["Mo", 1.554, 14.802, 1.281], ["Mo", 6.251, 12.617, 1.575], ["Mo", -0.045, 12.605, 1.577], ["Mo", 3.1, 12.611, 1.6], ["Mo", -1.625, 10.4, 1.881], ["Mo", 4.676, 10.409, 1.899], ["Mo", 1.535, 10.403, 1.908], ["Mo", 0.005, 8.179, 2.208], ["Mo", 6.287, 8.18, 2.209], ["Mo", 3.149, 8.18, 2.222], ["Mo", 7.923, 5.985, 2.541], ["Mo", 4.765, 5.991, 2.549], ["Mo", 1.624, 5.967, 2.561], ["Mo", 3.222, 3.801, 2.807], ["Mo", 6.376, 3.828, 2.817], ["Mo", 0.066, 3.809, 2.829], ["Mo", 4.804, 1.574, 3.039], ["Mo", 1.599, 1.559, 3.057], ["Mo", 7.913, 1.56, 3.117], ["Mo", -0.055, 15.041, 3.489], ["Mo", 6.244, 15.097, 3.498], ["Mo", 3.084, 15.111, 3.539], ["Mo", -1.67, 12.933, 3.787], ["Mo", 4.63, 12.969, 3.814], ["Mo", 1.483, 12.971, 3.847], ["Mo", -0.089, 10.752, 4.052], ["Mo", 6.205, 10.765, 4.058], ["Mo", 3.06, 10.729, 4.091], ["Mo", -1.609, 8.488, 4.337], ["Mo", 1.602, 8.466, 4.409], ["Mo", 4.7, 8.516, 4.419], ["Mo", 6.388, 6.261, 4.807], ["Mo", 3.249, 6.316, 4.812], ["Mo", 0.088, 6.258, 4.815], ["Mo", 3.297, 1.642, 5.009], ["Mo", 4.851, 4.121, 5.049], ["Mo", 8.031, 4.123, 5.052], ["Mo", 1.766, 4.077, 5.11], ["Mo", 0.135, 1.875, 5.178], ["Mo", 6.433, 1.899, 5.199], ["Mo", -1.754, 15.394, 5.739], ["Mo", 4.478, 15.374, 5.881], ["Mo", 6.089, 13.331, 6.123], ["Mo", 2.889, 13.233, 6.131], ["Mo", -0.248, 13.24, 6.154], ["Mo", -1.797, 11.076, 6.212], ["Mo", 1.375, 11.02, 6.219], ["Mo", 4.545, 11.134, 6.229], ["Mo", 1.334, 15.371, 6.266], ["N", 3.382, 3.161, 6.299], ["Mo", -0.116, 8.809, 6.328], ["Mo", 6.27, 8.811, 6.42], ["Mo", 3.158, 8.803, 6.648], ["Mo", 4.984, 6.723, 7.154], ["Mo", 1.752, 6.501, 7.164], ["Mo", 8.217, 1.923, 7.233], ["Mo", 1.991, 1.897, 7.253], ["Mo", -1.325, 6.605, 7.287], ["Mo", 0.268, 4.215, 7.289], ["Mo", 5.069, 2.191, 7.293], ["Mo", 6.672, 4.44, 7.332], ["Mo", 3.545, 4.677, 7.537], ["Mo", 1.029, 8.835, 8.429], ["Mo", -1.661, 9.46, 8.456], ["Mo", 5.177, 10.154, 8.472], ["Mo", 2.603, 11.063, 8.48], ["Mo", 4.157, 13.236, 8.516], ["Mo", -0.094, 11.687, 8.518], ["Mo", 6.736, 12.394, 8.524], ["Mo", -1.197, 14.688, 8.604], ["Mo", 1.442, 13.921, 8.624], ["Mo", 5.635, 15.427, 8.758], ["Mo", 6.114, 0.352, 8.953], ["Mo", 3.423, 1.024, 9.245], ["Mo", 0.689, 1.935, 9.42], ["Mo", 7.523, 2.716, 9.472], ["Mo", 4.905, 3.354, 9.601], ["Mo", 2.227, 4.118, 9.625], ["Mo", -0.386, 4.911, 9.713], ["Mo", 6.431, 5.614, 9.733], ["Mo", 3.886, 6.339, 9.871], ["Mo", 1.316, 6.975, 10.138], ["Mo", -1.266, 7.724, 10.226], ["Mo", 5.569, 8.44, 10.281], ["Mo", 3.009, 9.231, 10.437], ["Mo", 0.378, 10.024, 10.614], ["Mo", 7.208, 10.725, 10.661], ["Mo", 4.59, 11.465, 10.701], ["Mo", 1.959, 12.227, 10.78], ["Mo", -0.693, 12.947, 10.828], ["Mo", 6.14, 13.681, 10.884], ["Mo", 3.507, 14.403, 10.995], ["Mo", 0.852, 15.098, 11.126], ["Mo", 1.343, 0.081, 11.258], ["Mo", 8.146, 0.814, 11.368], ["Mo", 5.517, 1.54, 11.492], ["Mo", 2.867, 2.28, 11.638], ["Mo", 0.228, 3.041, 11.745], ["Mo", 7.056, 3.771, 11.832], ["Mo", 4.423, 4.511, 11.911], ["Mo", 1.813, 5.237, 12.052], ["Mo", -0.819, 5.966, 12.16], ["Mo", 6.04, 6.698, 12.247], ["Mo", 3.44, 7.442, 12.362], ["Mo", 0.826, 8.185, 12.501], ["Mo", -1.795, 8.926, 12.602], ["Mo", 5.065, 9.663, 12.697], ["Mo", 2.465, 10.413, 12.8], ["Mo", -0.175, 11.163, 12.904], ["Mo", 6.644, 11.901, 12.982], ["Mo", 4.027, 12.626, 13.065], ["Mo", 1.387, 13.353, 13.17], ["Mo", -1.254, 14.089, 13.264], ["Mo", 5.561, 14.813, 13.365], ["Mo", 2.92, 15.537, 13.478], ["Mo", 3.438, 0.516, 13.592], ["Mo", 0.79, 1.245, 13.703], ["Mo", 7.605, 1.977, 13.811], ["Mo", 4.983, 2.711, 13.926], ["Mo", 2.357, 3.449, 14.029], ["Mo", -0.278, 4.185, 14.138], ["Mo", 6.55, 4.92, 14.238], ["Mo", 3.945, 5.661, 14.344], ["Mo", 1.33, 6.397, 14.459], ["Mo", -1.288, 7.135, 14.567], ["Mo", 5.548, 7.875, 14.669], ["Mo", 2.942, 8.618, 14.777], ["Mo", 0.324, 9.364, 14.89], ["Mo", 7.15, 10.1, 14.991], ["Mo", 4.535, 10.838, 15.093], ["Mo", 1.913, 11.578, 15.193], ["Mo", -0.719, 12.312, 15.297], ["Mo", 6.103, 13.041, 15.398], ["Mo", 3.47, 13.771, 15.5], ["Mo", 0.833, 14.501, 15.605], ["Mo", -1.805, 15.229, 15.713]], "upper_crystal": {"fills_the_heights_above_A": 15.765, "vectors_A": [[-9.4523, 0.0, 0.0], [3.1508, -15.7539, 0.0], [-2.6256, 0.7352, 0.105]], "atoms_A": [["Mo", 1.346, -0.525, 15.713]]}}, "run_times": ["relaxations of the guest in the boundary's holes, on the learned potential PET-MAD (296 atoms): 1,207 s on 32 vCPUs (AMD EPYC).", "r²SCAN relaxation of the boundary with its guest, in our DFT code (296 atoms): 1,522 s on 32 vCPUs (Intel Xeon).", "r²SCAN single points of the grains' perfect crystals, in our DFT code, 2 runs (1 atoms): 7 to 11 s each on one H200.", "r²SCAN relaxation of the clean boundary, in our DFT code (294 atoms): 13 s on one H200.", "relaxations of the guest in the perfect crystal's holes, on the learned potential PET-MAD (145 atoms): 68 s on 32 vCPUs (AMD EPYC).", "r²SCAN relaxation of the guest in the perfect crystal, in our DFT code, 2 runs (144 to 145 atoms): 19 to 27 s each on one H200.", "r²SCAN single point of the perfect supercell, in our DFT code, 2 runs (144 atoms): 8 to 79 s each on one H200.", "r²SCAN single point of the guest in the perfect crystal, in our DFT code (145 atoms): 93 s on one H200.", "PBEsol relaxation of the bulk, in our DFT code (1 atoms): 7 s on 16 vCPUs (AMD EPYC).", "PBEsol single point of the guest in the perfect crystal, in our DFT code (145 atoms): 67 s on one H200.", "PBEsol single point of the perfect supercell, in our DFT code (144 atoms): 38 s on one H200.", "RPBE relaxation of the bulk, in our DFT code (1 atoms): 9 s on 16 vCPUs (AMD EPYC).", "RPBE single point of the guest in the perfect crystal, in our DFT code (145 atoms): 68 s on one H200.", "RPBE single point of the perfect supercell, in our DFT code (144 atoms): 38 s on one H200.", "r²SCAN single point of the bicrystal with its guests, in our DFT code (296 atoms): 185 s on one H100.", "PBEsol single point of the bicrystal with its guests, in our DFT code (296 atoms): 97 s on one H100.", "PBEsol single points of the grains' perfect crystals, in our DFT code (1 atoms): 12 s on one H200.", "RPBE single point of the bicrystal with its guests, in our DFT code (296 atoms): 100 s on one H100.", "RPBE single points of the grains' perfect crystals, in our DFT code (1 atoms): 12 s on one H200.", "r²SCAN single point of the bicrystal, in our DFT code (294 atoms): 154 s on one H200.", "PBEsol single point of the bicrystal, in our DFT code (294 atoms): 83 s on one H200.", "RPBE single point of the bicrystal, in our DFT code (294 atoms): 97 s on one H100.", "r²SCAN transmission in our DFT code, in which at least one calculation stopped for want of memory (437 atoms): 3,654 s on 32 vCPUs (Intel Xeon).", "r²SCAN transmission in our DFT code (437 atoms): 887 s on one H100.", "PBEsol transmission in our DFT code (437 atoms): 809 s on one H100.", "LAK transmission in our DFT code, in which at least one calculation stopped for want of memory (437 atoms): 4,987 s on 32 vCPUs (Intel Xeon).", "LAK transmission in our DFT code (437 atoms): 1,046 s on one H100.", "r²SCAN transmission in our DFT code (436 atoms): 521 s on one H200.", "PBEsol transmission in our DFT code (436 atoms): 451 s on one H200.", "LAK transmission in our DFT code (436 atoms): 591 s on one H200.", "r²SCAN relaxation of the boundary with its guests taken out again, in our DFT code (294 atoms): 380 s on 32 vCPUs (AMD EPYC)."]}